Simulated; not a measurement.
{"defect": "interstitial H", "place": "8.6 Å into the Si₀.₅Ge₀.₅ from interface 1, relaxed Si₀.₅Ge₀.₅(001) under SiO₂", "stack": "SiO₂ on relaxed Si₀.₅Ge₀.₅(001)", "series": ["interstitial H beside site 62 in a stack of SiO₂ on relaxed Si₀.₅Ge₀.₅(001), and in stacks of the same bonding, by the channel's share of Ge"], "model": "The clean cell has 212 atoms and is 11.1 × 11.1 Å in the plane. It repeats 18 Å of Si₀.₅Ge₀.₅ and 12 Å of amorphous SiO₂, with no vacuum. In the plane the Si₀.₅Ge₀.₅ has r²SCAN's lattice constant (a = 5.550 Å). The alloy is ordered, but its atoms that bond to the film's anions are all Si, and those that bear H are Ge. Its band edges are those of a 16-atom cell, which in r²SCAN lay within 0.06 eV (about 10% of the gap) of the mean of six random 64-atom ones. The film is one small, fully bonded network of about 2.2 g/cm³, which stands in for the glass. The channel's atoms with one, two and three bonds to O number 5, 2 and 1 at interface 1, and 4, 3 and 2 at interface 2. The cell is one of 48 networks that were annealed by switching bonds under a model of springs, with four H atoms on chosen sorts of site. The learned potential PET-MAD relaxed the lowest, and r²SCAN chose among eight for a low energy, a clean gap, a small field in the channel and a usual density. The cell was aged until 47 anneals and pushes with PET-MAD proposed nothing that r²SCAN put 0.01 eV lower. r²SCAN then relaxed its atoms and its period. A real interface has many local structures, and this is only one.", "method": "Plane-wave PAW DFT in our DFT code, with waves that fade out about a cutoff of 510 eV and end at 561, the one k-point (¼, ¼, ¼) and 0.01 eV of Gaussian smearing. The meta-GGA r²SCAN and the screened hybrid HSE06 each relaxed all the atoms, at a fixed lattice. The learned potential PET-MAD, which knows no charge, relaxed 64 starts near this site and proposed 28 forms. Rough neutral single points, and then the relaxed states' orbitals, suggested which charges could be stable with the Fermi level between about -0.2 and 1.2 eV on HSE06's scale below. No charge past ±4 was tried, nor past ±2 in a cell that differs from the clean one only by an O atom or an added H. r²SCAN relaxed the likeliest forms, and some that were built by rule, with the charge +1, 0 or −1. In each charge that it held, it also relaxed any new form among the lowest two that another learned potential found from those forms and 32 or more distortions. That search had two rounds, whose starts and forms are counted together, repeats included. The second had more and other distortions, and handed up to twice as many forms to r²SCAN. HSE06 relaxed the lowest of them and further starts, with the charge +1, 0 or −1. Each charge's lowest state was then solved again, in every functional, with a free spin and a search for lower electronic states. A charge counts only if it stays at the defect. Its periodic images are removed by this study's own solution of Komsa and Pasquarello's model, with a Gaussian charge and a fitted dipole between layers of calculated permittivity, lined up at the far atoms. As a check, HSE06 relaxed each state again in a cell of twice the area, without that search. A layer's band edges are calculated apart, in the same functional on a k-mesh, and lined up by the potential at its inner atoms. They are the bulk material's, and lack a thin layer's confinement, though a monolayer's are those of the lone sheet. A crystal's have r²SCAN's shift from spin–orbit coupling, which nothing else has, and a glass's lie in the tails of its bands. No energy has vibrations or temperature.", "known_errors": "Against 10 measured levels of dangling bonds at Si and SiC under SiO₂, HSE06 was 0.58 eV off on average (28% of the gap). That failed our check, as it did no better between like cases than predicting no change. On Si its +1/0 levels were on average 0.31 eV too low (28%), and its 0/−1 levels 0.13 eV too high (12%). On SiC those of a C adatom over a second-layer C, which may not be the measured centre, were 2.01 eV too high (62%). Against 46 measured levels of main-group defects in bulk crystals, placed in the middle of such stacks' channels, HSE06 gave a value for 43, and was 0.13 eV off on average (7% of the gap). That missed our marks, but beat predicting no change between like cases. Against 24 measured levels of transition metals placed likewise, HSE06 was 0.18 eV off on average (13% of the gap). That passed our check. Against 9 measured levels in insulators, which are less surely assigned, HSE06 gave a value for 7, and was 0.54 eV off on average (8% of the insulator's calculated gap), mostly too low. That missed our marks, but beat predicting no change between like cases. Against 36 measured valence offsets at insulators, HSE06 was 0.73 eV off on average (36% of their size), mostly too low. That missed our marks, but beat predicting no change between like cases. HSE06's isotropic hyperfine couplings were a median of 22% from 9 measured ones. That missed our marks, but beat predicting no change between like cases. This stack's HSE06 barrier for electrons from Si₀.₅Ge₀.₅ into amorphous SiO₂, as a mean over its interfaces, is 0.82 eV (27%) under one laboratory's measurement. A 4×4 k-mesh moved r²SCAN's formation energies of seven defects by up to 0.03 eV (about 1%) in a stack on Si that is 12 Å wide, and a Si vacancy's by 0.18 eV (about 5%) in one of 11 Å. The search for forms had one round unless the method says two, and it can miss a lower one, above all in a glass. After one round, a harder search put some charge over 0.1 eV lower in r²SCAN in 18 of 70 random defects, by 0.55 eV on average (19% of those formation energies) and up to 1.3. After two, a third round did so in 8 of 50 others, by 0.47 eV on average (23% of those formation energies) and up to 1.0. A state with fewer than two unpaired electrons had our DFT code's light search for lower electronic states, and its standard one lowered none of 180 such states. In 139 defects, VASP's r²SCAN levels on the same structures differed by 0.02 eV on average (0.8% of the first layer's HSE06 gap).", "conventions": "Edges, levels and orbitals count from each functional's own valence edge of Si₀.₅Ge₀.₅, where that layer comes nearest to the defect. A formation energy has the Fermi level there, and exchanges atoms with H₂ molecules. Atoms keep their numbers in the clean stack. The near atoms' places count from the defect's centre, with z across the layers. Each is at its periodic image nearest that, so a bond may cross the cell's edge. An IAO charge is an atom's charge in our DFT code's intrinsic atomic orbitals. A distortion includes any shift of whole layers against each other, which so small a cell can exaggerate.", "band_edges_eV": {"HSE06": {"Si₀.₅Ge₀.₅": {"valence": 0.0, "conduction": 0.93}, "amorphous SiO₂": {"valence": -4.29, "conduction": 3.18}}, "HISS": {"Si₀.₅Ge₀.₅": {"valence": 0.0, "conduction": 1.18}, "amorphous SiO₂": {"valence": -4.84, "conduction": 3.7}}, "TASK": {"Si₀.₅Ge₀.₅": {"valence": 0.0, "conduction": 0.9}, "amorphous SiO₂": {"valence": -4.04, "conduction": 4.45}}, "r²SCAN": {"Si₀.₅Ge₀.₅": {"valence": 0.0, "conduction": 0.6}, "amorphous SiO₂": {"valence": -3.67, "conduction": 2.7}}, "G₀W₀ from HSE06, in the bulk crystal, on HSE06's scale, with no like correction to the defect's levels": {"known_error": "G₀W₀'s edges aren't shown to be better than the hybrids'. It has no vertex terms or vibrations, its gap of Si is 1.41 eV, or 26% over the 1.12 measured at room temperature, and a start from r²SCAN made seven crystals' gaps 6 to 15% narrower.", "Si₀.₅Ge₀.₅": {"valence": -0.55, "conduction": 0.62}}}, "lowest held charges as the Fermi level rises through the gap of Si₀.₅Ge₀.₅": {"HSE06": ["+1", "−1"], "HISS": ["+1", "−1"], "TASK": ["+1", "−1"], "r²SCAN": ["+1", "−1"]}, "charge_transition_levels": [{"charges": "+1/0", "eV": {"HSE06": 0.65, "HISS": 0.86, "TASK": 0.49, "r²SCAN": 0.39}, "against Si₀.₅Ge₀.₅": {"in the gap": ["HSE06", "HISS", "TASK", "r²SCAN"]}, "in_HSE06": {"both_charges_can_be_the_lowest": false, "mass_weighted_distortion_angstrom_root_u": 1.4, "from the edges of Si₀.₅Ge₀.₅, eV": {"over_valence": 0.65, "under_conduction": 0.28}, "from the edges of amorphous SiO₂, eV": {"over_valence": 4.94, "under_conduction": 2.54}, "at the fixed atoms of charge +1": {"vertical_level_eV": 0.73, "relaxation_energy_eV": 0.08}, "at the fixed atoms of charge 0": {"vertical_level_eV": 0.57, "relaxation_energy_eV": 0.08}, "eV in a cell of twice the area": 0.71}}, {"charges": "+1/−1", "eV": {"HSE06": 0.37, "HISS": 0.61, "TASK": 0.27, "r²SCAN": 0.18}, "against Si₀.₅Ge₀.₅": {"in the gap": ["HSE06", "HISS", "TASK", "r²SCAN"]}, "in_HSE06": {"both_charges_can_be_the_lowest": true, "mass_weighted_distortion_angstrom_root_u": 6.2, "note": "The two charges differ in their bonds, so the distortion and any relaxation energy include that rebonding, which may have a barrier.", "from the edges of Si₀.₅Ge₀.₅, eV": {"over_valence": 0.37, "under_conduction": 0.56}, "from the edges of amorphous SiO₂, eV": {"over_valence": 4.66, "under_conduction": 2.81}, "eV in a cell of twice the area": 0.39}}, {"charges": "0/−1", "eV": {"HSE06": 0.09, "HISS": 0.35, "TASK": 0.04, "r²SCAN": -0.03}, "against Si₀.₅Ge₀.₅": {"in the gap": ["HSE06", "HISS", "TASK"], "under the valence edge": ["r²SCAN"]}, "in_HSE06": {"both_charges_can_be_the_lowest": false, "mass_weighted_distortion_angstrom_root_u": 6.6, "note": "The two charges differ in their bonds, so the distortion and any relaxation energy include that rebonding, which may have a barrier.", "from the edges of Si₀.₅Ge₀.₅, eV": {"over_valence": 0.09, "under_conduction": 0.84}, "from the edges of amorphous SiO₂, eV": {"over_valence": 4.38, "under_conduction": 3.09}, "at the fixed atoms of charge −1": {"vertical_level_eV": -0.16, "relaxation_energy_eV": 0.25}, "eV in a cell of twice the area": 0.08}}], "U = E(q+1) + E(q−1) − 2E(q), in eV, by q": {"0": {"HSE06": -0.56, "HISS": -0.51, "TASK": -0.44, "r²SCAN": -0.42}}, "charge_states": [{"charge": "+1", "formation_energy_eV": {"HSE06": 1.11, "HISS": 0.97, "r²SCAN": 1.26}, "in_HSE06": {"net_spin_moment_mu_B": 0, "atoms": [{"atom": "H213", "bonds_angstrom": {"Si62": 1.601, "Si53": 1.602}, "bond_angles_degrees": [174.6], "iao_charge": -0.14}, {"atom": "Si53", "bonds_angstrom": {"H213": 1.602, "Si48": 2.348, "Ge63": 2.387, "Ge45": 2.392}, "bond_angles_degrees": [98.3, 103.0, 103.4, 114.2, 116.5, 117.5], "iao_charge": 0.26, "iao_charge_in_the_clean_stack": 0.04}, {"atom": "Si62", "bonds_angstrom": {"H213": 1.601, "Si70": 2.34, "Ge54": 2.371, "Ge69": 2.375}, "bond_angles_degrees": [99.7, 101.7, 102.0, 114.7, 116.0, 118.4], "iao_charge": 0.26, "iao_charge_in_the_clean_stack": 0.04}], "new_bonds_angstrom": {"Si53–H213": 1.6, "Si62–H213": 1.6}, "broken_bonds_angstrom": {"Si53–Si62": 3.2}, "largest_move_of_a_host_atom_angstrom": {"within 5 Å": 0.42, "beyond": 0.07}, "localised_orbitals": [{"eV": 0.71, "spin": "both", "filling": 0.0, "share_on_the_near_atoms": 0.6, "largest_shares": {"Si62": 0.17, "Si53": 0.16, "H213": 0.1}}], "included_correction_for_periodic_images_eV": 0.04, "near_atoms_angstrom": {"H213": [-0.04, 0.0, 0.04], "Si53": [-0.91, 0.9, -0.96], "Si62": [0.94, -0.92, 0.92], "Si70": [2.11, 0.69, 2.15], "Ge63": [-2.16, 2.11, 0.68], "Ge54": [2.11, -2.14, -0.74], "Si48": [0.71, 2.12, -2.15], "Ge69": [-0.68, -2.13, 2.16], "Ge45": [-2.18, -0.71, -2.17], "Si80": [0.66, 2.02, 3.44], "Ge59": [3.45, 2.04, 0.68], "Ge77": [-2.05, -0.59, 3.47], "Ge71": [-0.68, 3.47, 2.07], "Ge56": [2.05, 3.48, -0.7], "Si38": [2.07, 0.72, -3.47], "Ge41": [3.49, -0.64, -2.1], "Ge61": [-2.08, -3.5, 0.68]}}, "change of HSE06's formation energy in a cell of twice the area, eV": 0.01, "higher_forms_without_the_electronic_search": {"HSE06": [{"eV_higher": 0.06, "net_spin_moment_mu_B": 0, "new_bonds_angstrom": {"Ge54–H213": 1.67, "Si62–H213": 1.56}, "broken_bonds_angstrom": {"Ge54–Si62": 3.23}}], "r²SCAN": [{"eV_higher": 0.04, "net_spin_moment_mu_B": 0, "new_bonds_angstrom": {"Si48–H213": 1.61, "Si53–H213": 1.61}, "broken_bonds_angstrom": {"Si48–Si53": 3.21}}, {"eV_higher": 0.98, "net_spin_moment_mu_B": 0, "new_bonds_angstrom": {"Ge54–H213": 1.61}, "broken_bonds_angstrom": {"Ge54–Ge57": 2.9}}]}}, {"charge": "0", "formation_energy_eV": {"HSE06": 1.76, "HISS": 1.83, "r²SCAN": 1.65}, "in_HSE06": {"net_spin_moment_mu_B": 1, "atoms": [{"atom": "H213", "bonds_angstrom": {"Si53": 1.637, "Si62": 1.655}, "bond_angles_degrees": [178.3], "iao_charge": -0.11}, {"atom": "Si53", "bonds_angstrom": {"H213": 1.637, "Si48": 2.332, "Ge63": 2.36, "Ge45": 2.373}, "bond_angles_degrees": [99.7, 101.5, 103.3, 114.4, 116.5, 117.4], "iao_charge": 0.09, "iao_charge_in_the_clean_stack": 0.04}, {"atom": "Si62", "bonds_angstrom": {"H213": 1.655, "Si70": 2.315, "Ge54": 2.346, "Ge69": 2.357}, "bond_angles_degrees": [99.9, 100.4, 101.5, 115.0, 116.0, 119.1], "iao_charge": 0.08, "iao_charge_in_the_clean_stack": 0.04}], "new_bonds_angstrom": {"Si53–H213": 1.64, "Si62–H213": 1.65}, "broken_bonds_angstrom": {"Si53–Si62": 3.29}, "largest_move_of_a_host_atom_angstrom": {"within 5 Å": 0.48, "beyond": 0.1}, "hirshfeld_spins": {"Si62": 0.24, "Si53": 0.23}, "hyperfine_couplings_MHz": [{"atom": "Si62", "isotope": "Si-29", "isotropic": -184.5, "principal_values": [-260.0, -147.1, -146.6]}, {"atom": "Si53", "isotope": "Si-29", "isotropic": -186.6, "principal_values": [-258.0, -151.1, -150.8]}, {"atom": "H213", "isotope": "H-1", "isotropic": -68.1, "principal_values": [-86.5, -86.4, -31.5]}, {"atom": "Ge57", "isotope": "Ge-73", "isotropic": -17.2, "principal_values": [-17.9, -17.2, -16.5]}], "localised_orbitals": [{"eV": 0.6, "spin": "up", "filling": 1.0, "share_on_the_near_atoms": 0.63, "largest_shares": {"Si62": 0.19, "Si53": 0.17, "H213": 0.11}}], "included_correction_for_periodic_images_eV": 0.0, "near_atoms_angstrom": {"H213": [0.0, 0.0, 0.0], "Si53": [-0.94, 0.92, -0.98], "Si62": [0.97, -0.94, 0.95], "Ge63": [-2.16, 2.11, 0.65], "Ge54": [2.11, -2.15, -0.71], "Si70": [2.13, 0.66, 2.16], "Si48": [0.67, 2.13, -2.16], "Ge69": [-0.65, -2.14, 2.17], "Ge45": [-2.21, -0.68, -2.18], "Si80": [0.67, 2.01, 3.43], "Ge59": [3.44, 2.03, 0.69], "Ge77": [-2.04, -0.59, 3.45], "Ge71": [-0.68, 3.45, 2.06], "Si38": [2.05, 0.73, -3.45], "Ge56": [2.03, 3.47, -0.7], "Ge41": [3.47, -0.65, -2.08], "Ge61": [-2.07, -3.49, 0.68]}}, "change of HSE06's formation energy in a cell of twice the area, eV": 0.07, "higher_forms_without_the_electronic_search": {"HSE06": [{"eV_higher": 0.1, "net_spin_moment_mu_B": 1, "new_bonds_angstrom": {"Si53–H213": 1.61}}], "r²SCAN": [{"eV_higher": 0.05, "net_spin_moment_mu_B": 1, "new_bonds_angstrom": {"Si53–H213": 1.56}, "broken_bonds_angstrom": {"Si53–Ge63": 2.74}}, {"eV_higher": 0.13, "net_spin_moment_mu_B": 1, "new_bonds_angstrom": {"Si53–H213": 1.6}}]}}, {"charge": "−1", "formation_energy_eV": {"HSE06": 1.86, "HISS": 2.18, "r²SCAN": 1.62}, "in_HSE06": {"net_spin_moment_mu_B": 0, "atoms": [{"atom": "H213", "bonds_angstrom": {"Si53": 1.61}, "iao_charge": -0.21}], "new_bonds_angstrom": {"Si53–H213": 1.61}, "largest_move_of_a_host_atom_angstrom": {"within 5 Å": 0.47, "beyond": 0.09}, "included_correction_for_periodic_images_eV": 0.03, "near_atoms_angstrom": {"Si53": [-0.41, 0.94, -0.43], "Si62": [0.74, -0.76, 0.7], "H213": [0.47, 1.84, 0.57], "Ge45": [-1.97, -0.53, -1.98], "Si70": [2.03, 0.66, 2.06], "Ge69": [-0.66, -2.09, 2.09], "Ge54": [2.06, -2.14, -0.72], "Si48": [0.73, 2.08, -2.14], "Ge63": [-2.18, 2.08, 0.69], "Si80": [0.64, 2.02, 3.4], "Ge59": [3.43, 2.03, 0.67], "Ge77": [-2.06, -0.59, 3.43], "Ge71": [-0.73, 3.47, 2.06], "Ge41": [3.47, -0.67, -2.08], "Si38": [2.08, 0.7, -3.47], "Ge61": [-2.1, -3.49, 0.66], "Ge56": [2.07, 3.49, -0.74]}}, "change of HSE06's formation energy in a cell of twice the area, eV": 0.05, "higher_forms_without_the_electronic_search": {"r²SCAN": [{"eV_higher": 0.05, "net_spin_moment_mu_B": 0, "new_bonds_angstrom": {"Si62–H213": 1.6}}, {"eV_higher": 0.96, "net_spin_moment_mu_B": 0, "new_bonds_angstrom": {"Si48–H213": 1.49}, "broken_bonds_angstrom": {"Si48–Ge56": 3.81}}, {"eV_higher": 1.07, "net_spin_moment_mu_B": 0, "new_bonds_angstrom": {"Si53–H213": 1.5}, "broken_bonds_angstrom": {"Si53–Si62": 3.72}}]}}], "agreement_of_the_functionals": {"formation_energies_of_one_sign": "3 of 3"}, "run_times": ["r²SCAN relaxation in our DFT code, 25 runs (212 to 213 atoms): 49 to 911 s each on 16 vCPUs (AMD EPYC, AMD EPYC 9755, Intel Xeon).", "search of the defect's forms with the learned potential PET-MAD, 2 runs (213 atoms): 174 to 270 s each on 16 vCPUs (AMD EPYC, Intel Xeon).", "r²SCAN single point with a search for lower states in our DFT code, 4 runs (212 to 213 atoms): 142 to 261 s each on 16 vCPUs (AMD EPYC, Intel Xeon).", "r²SCAN rough single points on the proposed forms in our DFT code, 8 runs (213 atoms): 57 to 303 s each on 16 vCPUs (AMD EPYC, Intel Xeon).", "relaxations with a learned potential, and not DFT, 6 runs (213 atoms): 5 to 9 s each on one shared H100.", "r²SCAN relaxation in our DFT code, 2 runs (213 atoms): 10 s each on one H100.", "HSE06 relaxation in our DFT code, 7 runs (212 to 213 atoms): 369 to 1,561 s each on 16 vCPUs (AMD EPYC, Intel Xeon).", "HSE06 single point with a search for lower states in our DFT code, 7 runs (212 to 213 atoms): 33 to 38 s each on one H100.", "HISS single point with a search for lower states in our DFT code, 3 runs (213 atoms): 47 to 50 s each on one H100.", "HISS single point with a search for lower states in our DFT code (212 atoms): 56 s on one H200.", "TASK single point with a search for lower states in our DFT code, 3 runs (213 atoms): 11 to 14 s each on one H100.", "TASK single point with a search for lower states in our DFT code (212 atoms): 108 s on 16 vCPUs (AMD EPYC).", "HSE06 relaxation in our DFT code (424 atoms): 531 s on 60 vCPUs (AMD EPYC).", "HSE06 relaxation in our DFT code, 3 runs (425 atoms): 31 to 63 s each on one H100."]}